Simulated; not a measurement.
{"formula": "BiSnIrO6", "space_group": "P-31c", "property": "lattice thermal conductivity", "of": {"temperature_K": 300}, "method": {"name": "harmonic phonons by finite displacements in r²SCAN", "program": "Our DFT code for the forces and phonopy 4.13 for the interpolation, with our own scripts for the force constants and sums", "known_error": "In our tests of r²SCAN, 11 of 136 crystals with a measured structure had an imaginary mode, and in 7 crystals whose lowest mode was at 20i to 73i cm⁻¹, VASP's lay within 9 cm⁻¹ of it."}, "notes": ["The electrons are smeared by 0.15 eV, which weakens any anomaly that comes from the Fermi surface.", "The k-points can move a metal's low modes far: in our tests a denser mesh raised one by half in one metal, and made a large imaginary one real in another.", "The spectrum is that of this magnetic state, and weak moments that the real metal lacks could hide an instability.", "The vibrations are calculated without spin–orbit coupling, which can shift them with such heavy atoms.", "The remaining notes are on the crystal's structure and ground state.", "Without a U, r²SCAN can turn an insulating oxide or halide with moments into a metal.", "The magnetic orders were compared without spin–orbit coupling, which is strong on Ir, and can change which is lowest.", "r²SCAN can give a metal moments that are too large, or that the real one lacks, and can choose the wrong order."], "caution": "Some of these results are doubtful; see the notes after them.", "structure": {"cell": {"a": 5.34, "c": 9.727}, "sites": [["Bi", "2b", 0, 0, 0], ["Sn", "2c", "1/3", "2/3", 0.25], ["Ir", "2d", "2/3", "1/3", 0.25], ["O", "12i", 0.0148, 0.3715, 0.6389]], "relaxed_in": "r²SCAN", "starting_structure": "a calculated one from the Alexandria database"}, "values": {"conductivity_W_per_m_K": null}, "ground_state": {"method": "r²SCAN", "program": "our DFT code", "energy_above_hull_meV_per_atom": 72, "magnetic_order": "ferromagnetic"}, "notes_on_the_results": {"notes": ["No conductivity was calculated, since the Boltzmann equation needs every phonon to be real.", "The imaginary modes weren't calculated again with more k-points, although too few can make one where the bands are steep.", "There are imaginary modes at 1 of the 4 wavevectors that were calculated. The lowest calculated mode is 120i cm⁻¹ at M. It has 50% of its kinetic energy on O, 25% on Sn and 24% on Bi. O moves furthest. So in r²SCAN the crystal would distort at 0 K, but that functional can invent such a mode in a magnetic metal. In our test it gave a stable ferromagnet (hcp Co) a mode of about 250i cm⁻¹ in two codes, where PBEsol has a real one at 266 cm⁻¹."]}, "run_times": {"this_property": ["Our DFT code, r²SCAN single point, 48 runs (spin-polarised): from 16 s (18 atoms, 192 k-points) to 2.2 min (36 atoms, 96 k-points) on 16 vCPUs (AMD EPYC), summing to 69 min.", "phonopy, phonon spectrum and thermal properties from given force constants (18 atoms): 2 s on 4 vCPUs (AMD EPYC).", "phonopy, phonon density of states from given force constants (18 atoms): 1 s on 4 vCPUs (AMD EPYC).", "Together these used 18 vCPU-hours."]}}